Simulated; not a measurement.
{"formula": "Y6ZrO12", "space_group": "R-3", "property": "relaxed structure and formation energy", "method": {"name": "r²SCAN", "program": "dft", "known_error": "On oxides and halides in our tests, it missed measured formation enthalpies by 0.07 eV per atom and volumes by 1% on average. Its competing phases and elements may have used any of our builds. Put on one zero, their energies agreed within 0.13 meV per atom in nine of ten, but about one magnetic run in fifty ended in another state."}, "notes": ["A learned potential took the relaxation's first steps, and DFT finished it. No distortion of lower symmetry was looked for, except any that an order of spins or orbitals brings, so the crystal may be unstable against one.", "The hull is built from a list of measured and predicted phases of these elements, in the same method. Most of those were relaxed by a learned potential and then loosely by DFT, which in a few left the potential's cell as it was.", "In our tests the cohesive energies of 22 transition metals missed by 0.4 eV per atom on average, and a compound carries its elements' errors in proportion.", "A label such as O1 counts that element's sites, in the structure's order.", "The formation energy is relative to hcp Y (ferromagnetic in r²SCAN, unlike the real metal; the moments lower that metal by about 40 meV per Y atom), ω-Zr (lower in r²SCAN than its usual form) and O₂ molecules.", "Our list of phases has no other structure of this formula, so none was compared.", "Where the moments lie on non-metals, the gap in r²SCAN can be far narrower than a hybrid functional's.", "r²SCAN can choose the wrong magnetic order, or give one to a crystal that really has none."], "caution": "Some of these results are doubtful; see the notes after them.", "values": {"formation_energy_eV_per_atom": -3.584, "energy_above_hull_meV_per_atom": 76, "cohesive_energy_eV_per_atom": 6.98, "band_gap_eV": 0.26, "gap_is_direct": false, "least_direct_gap_eV": 0.28, "density_g_per_cm3": 5.17, "volume_Å3_per_atom": 13.79, "magnetic_order": "ferromagnetic", "kind_of_order_is_decided_in_this_method": true, "net_moment_μB_per_formula_unit": 2.0, "dimensions_of_bonding": 3, "is_polar": false, "nearest_neighbours_Å": {"Zr–O": 2.11, "Y–O": 2.26}, "neighbours": {"Y": "7 O at 2.26 to 2.43 Å", "Zr": "6 O at 2.11 Å [ZrO₆ octahedron, angles 81 to 99°]", "O1": "1 Zr at 2.11 Å and 3 Y (1 at 2.26, 1 at 2.28 and 1 at 2.43 Å)", "O2": "4 Y at 2.27 to 2.41 Å"}, "shortest_distances_of_other_pairs_Å": {"Y–Zr": 3.52, "Y–Y": 3.53}, "lowest_mixture_of_other_formulas": [{"formula": "Y2O3", "space_group": "Ia-3", "share_of_atoms": 0.614, "formation_energy_eV_per_atom": -3.871, "structure_is_from": "the Materials Project"}, {"formula": "Y4Zr3O12", "space_group": "P-1", "share_of_atoms": 0.333, "formation_energy_eV_per_atom": -3.844, "structure_is_from": "the Materials Project"}, {"formula": "O2", "space_group": "C2/m", "share_of_atoms": 0.053, "formation_energy_eV_per_atom": -0.028, "structure_is_from": "the Materials Project"}], "energy_above_that_mixture_meV_per_atom": 76}, "structure": {"cell": {"a": 9.898, "c": 9.268}, "sites": [["Y", "18f", 0.0588, 0.2649, 0.655], ["Zr", "3a", 0, 0, 0], ["O", "18f", 0.0403, 0.2039, 0.8918], ["O", "18f", 0.0475, 0.2263, 0.3981]], "relaxed_in": "r²SCAN", "before_relaxation": {"source": "a calculated one from the Alexandria database", "space_group": "R-3", "cell": {"a": 9.974, "c": 9.388}, "sites": [["Y", "18f", 0.0526, 0.2623, 0.6535], ["Zr", "3a", 0, 0, 0], ["O", "18f", 0.0396, 0.2038, 0.8907], ["O", "18f", 0.0398, 0.221, 0.3995]]}}, "notes_on_the_results": {"notes": ["The gap depends on the magnetic order: on the k-points of the final runs in r²SCAN, an order with opposed spins at +8.2 meV per magnetic atom has a gap about 0.3 eV wider than the given order's.", "A distortion to a lower symmetry strains the crystal by up to 1.9% and shifts atoms by up to 0.09 Å, which is averaged out in the structure that is given.", "The band gap is indirect, from a point near k = (0.15, 0.09, 0.07) to the zone-boundary point k = (0.5, 0.5, 0). Both edges of the gap belong to the minority spin. The least direct gap within one spin lies at the zone-boundary point k = (0.5, 0.5, 0). Here k is in the reciprocal axes of the conventional cell."]}, "run_times": {"relaxation_and_ground_state": ["The learned potential PET-MAD, first guess at the structure, which DFT may not use (19 atoms): 12 s on 4 vCPUs (Intel Xeon).", "r²SCAN single point, 5 runs: from 13 s (19 atoms, 5×5×5 k-mesh, light settings) to 10 min (19 atoms, 168 k-points, spin-polarised) on 4 vCPUs, summing to 13 min.", "r²SCAN single point, 6 runs (spin-polarised): from 7 s (19 atoms, 5×5×5 k-mesh, light settings) to 5.3 min (38 atoms, 216 k-points) on 16 vCPUs, summing to 15 min.", "r²SCAN single point, 3 runs (spin-polarised): from 3 s (19 atoms, 432 k-points) to 6 s (38 atoms, 216 k-points) on one H100 GPU, summing to 12 s.", "r²SCAN relaxation (19 atoms, 160 k-points, spin-polarised, 9 steps): 5 s on one H100 GPU.", "r²SCAN relaxation, 5 runs (38 atoms, spin-polarised): from 22 s (80 k-points, 5 steps) to 1.8 min (100 k-points, 9 steps) on 16 vCPUs, summing to 5.9 min.", "r²SCAN single point, 4 runs (spin-polarised, light settings): from 19 s (38 atoms, 4×4×4 k-mesh) to 1.9 min (19 atoms, 5×5×5 k-mesh) on 16 vCPUs, summing to 3.5 min.", "r²SCAN single point (38 atoms, 64 k-points, spin-polarised, light settings): 8 s on one H100 GPU.", "r²SCAN single point with band energies (19 atoms, 168 k-points, bands at 296 k-points, spin-polarised): 2.4 min on 16 vCPUs (Intel Xeon).", "r²SCAN single point with band energies, 2 runs (19 atoms, 168 k-points, spin-polarised): 96 s (bands at 15 k-points) and 3.6 min (bands at 75 k-points) on 4 vCPUs (Intel Xeon).", "Together these used 8.3 vCPU-hours and 25 s of an H100."]}}